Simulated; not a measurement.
{"formula": "Sr2TeBrCl", "space_group": "C2/m", "property": "spin–orbit splittings at the band edges", "method": {"name": "r²SCAN with spin–orbit coupling", "program": "dft", "known_error": "In our tests on 11 semiconductors with no atom heavier than tellurium, r²SCAN's split-off energies were typically 5% under the measured ones (in Carrier and Wei, arXiv:cond-mat/0403409), while its gaps are usually too narrow, and its spin splittings have had only one test against measurement (Sakano et al., arXiv:1205.3005)."}, "notes": ["The bands, and so the gap, were made self-consistent with spin–orbit coupling, with no atom moved.", "The crystal has an inversion, which with time reversal keeps every level twofold, so no band's spins are split.", "Coordinates of k are in the reciprocal axes of the conventional cell.", "The remaining notes are on the crystal's structure and ground state.", "The gap in r²SCAN+rVV10 is typically 20 to 30% too narrow, by our tests.", "With spin–orbit coupling a gap in r²SCAN+rVV10 is usually too narrow, so it needn't be nearer the real one than the gap without."], "values": {"r²SCAN_gap_without_the_coupling_eV": 3.29, "r²SCAN_gap_with_the_coupling_eV": 3.18, "valence_top_at": "Γ", "conduction_bottom_at": "zone-boundary point k = (1, 0, 0)", "valence_spin_splitting_meV": 0, "valence_spin_splitting_coefficient_α_eV_Å": 0, "conduction_spin_splitting_meV": 0, "conduction_spin_splitting_coefficient_α_eV_Å": 0}, "structure": {"cell": {"a": 16.949, "b": 4.58, "c": 10.253, "beta": 107.33}, "sites": [["Sr", "4i", 0.149, 0, 0.3433], ["Sr", "4i", 0.3407, 0, 0.1787], ["Te", "4i", 0.3067, 0, 0.8509], ["Br", "4i", 0.0358, 0, 0.7221], ["Cl", "4i", 0.3339, 0, 0.4692]], "relaxed_in": "r²SCAN+rVV10", "starting_structure": "a calculated one from the Alexandria database"}, "ground_state": {"method": "r²SCAN+rVV10", "program": "dft", "energy_above_hull_meV_per_atom": 122, "magnetic_order": "none"}, "notes_on_the_results": {"notes": ["Without the coupling, the valence edge at the zone-boundary point k = (1, 0, 0) has three levels within 362 meV. With it, the second pair of levels there lies 220 meV lower than the first, and the third 451 meV lower. The closest fit to one threefold level has a split-off energy of 235 meV. That doesn't count as a value, since levels so far apart may be unrelated, and fit by chance.", "Without the coupling, the conduction edge isn't a threefold level that lies clear of the other bands, so it gets no split-off energy."]}, "run_times": {"this_property": ["r²SCAN single point, 2 runs (10 atoms): 5 s (25 k-points) and 10 s (120 k-points) on 4 vCPUs (AMD EPYC).", "r²SCAN single point with band energies (10 atoms, 25 k-points, bands at 65 k-points): 5 s on 16 vCPUs (AMD EPYC).", "r²SCAN single point with band energies (10 atoms, 25 k-points, bands at 5 k-points): 4 s on 4 vCPUs (AMD EPYC).", "r²SCAN+SOC single point with band energies (10 atoms, 25 k-points, with a search for the band edges over many further k-points): 8 s on 16 vCPUs (AMD EPYC).", "Together these used 4.7 vCPU-minutes."]}}